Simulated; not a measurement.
{"formula": "SrPd2As2", "space_group": "I4/mmm", "property": "electric field gradients and quadrupole couplings", "method": {"name": "r²SCAN", "program": "dft", "known_error": "In our tests on 74 crystals, 83 quadrupole couplings of various elements lay typically 10% from the measured ones, and within 25% four times in five, though small ones can be far off."}, "notes": ["The gradients are for atoms at rest. Vzz is the tensor's principal value of largest size. A coupling is the size of eQVzz/h, for the isotope's tabulated quadrupole moment Q (Stone, IAEA, INDC(NDS)-0833, 2021). A site's number counts its element's sites in the structure's order.", "The remaining notes are on the crystal's structure and ground state.", "A crystal with this formula and space group has been made, but this one began from another, predicted structure, and needn't have the same arrangement of atoms."], "caution": "Some of these results are doubtful; see the notes after them.", "values": {"sites": {"Sr": {"Vzz_1e21_V_per_m2": 0.23, "asymmetry": 0.0, "isotope": "87Sr", "quadrupole_coupling_size_MHz": 1.69, "highest_NQR_line_MHz": 0.282}, "Pd1": {"Vzz_1e21_V_per_m2": null}, "Pd2": {"Vzz_1e21_V_per_m2": null}, "As1": {"Vzz_1e21_V_per_m2": -12.1, "asymmetry": 0.0, "Vzz_axis": "along c", "isotope": "75As", "quadrupole_coupling_size_MHz": 91.2, "highest_NQR_line_MHz": 45.6}, "As2": {"Vzz_1e21_V_per_m2": 7.88, "asymmetry": 0.0, "Vzz_axis": "along c (towards a neighbouring Pd)", "isotope": "75As", "quadrupole_coupling_size_MHz": 59.3, "highest_NQR_line_MHz": 29.6}}}, "structure": {"cell": {"a": 4.414, "c": 20.576}, "sites": [["Sr", "4e", 0, 0, 0.1229], ["Pd", "4c", 0, 0.5, 0], ["Pd", "4e", 0, 0, 0.3092], ["As", "4d", 0, 0.5, 0.25], ["As", "4e", 0, 0, 0.4313]], "relaxed_in": "r²SCAN", "starting_structure": "a calculated one from the Alexandria database"}, "ground_state": {"method": "r²SCAN", "program": "dft", "energy_above_hull_meV_per_atom": 3, "magnetic_order": "none"}, "notes_on_the_results": {"notes": ["In 10²¹ V/m², Vzz comes out as +3.95 (asymmetry 0.06) at Pd1 and −1.76 (asymmetry 0.00) at Pd2. That isn't given as a value, since it's what is left of large parts that cancel, on which our codes have disagreed.", "By Löwdin's projections, As1's p orbital along the axis of Vzz holds 1.31 electrons, and the two across it 1.10 each on average; As2's p orbital along the axis of Vzz holds 1.12 electrons, and the two across it 1.28 each on average. These counts move charge from anions to cations, so they compare only between sites with like neighbours, and to about 0.03 electron. In our tests such counts followed large changes of a gradient, but not always those of about 10%.", "At Sr, a coarser mesh of k-points may change the gradient by up to a quarter, or by 0.04 × 10²¹ V/m² where it is small."]}, "run_times": {"this_property": ["r²SCAN single point with electric field gradients, 2 runs (10 atoms): 14 s (2,048 k-points) and 16 s (1,125 k-points) on 16 vCPUs.", "r²SCAN single point (10 atoms, 512 k-points): 73 s on 4 vCPUs (Intel Xeon).", "Together these used 13 vCPU-minutes."]}}